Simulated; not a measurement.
{"formula": "Fe3OF5", "space_group": "Pm", "property": "Bader charges", "method": {"name": "r²SCAN+U (U = 2.5 eV on Fe), with Bader's analysis of the density", "program": "our DFT code", "known_error": "In our tests on over 100 crystals, our DFT code's and VASP's mean charges of an element differed by 0.01 e in the median, and by about 0.3 e at most, in perchlorates, where our DFT code's match a calculation with all the electrons."}, "notes": ["Sites are numbered by element in the order of the structure's list, and are given only where an element's atoms differ by 0.05 e or more.", "A Bader charge is not an oxidation state: in a salt it's usually smaller, and in an alloy it also counts how the atoms share the space.", "Our own script averages the atoms' charges, and gives any maximum of the density on a bond between two like atoms of a non-metal or metalloid to those atoms.", "The remaining notes are on the crystal's structure and ground state.", "In our tests on five chlorides and bromides, the gap in r²SCAN with a U was up to 1.5 eV too narrow. We have tested no fluoride, whose gap may be several eV too narrow.", "r²SCAN+U can choose the wrong magnetic order, or give one to a crystal that really has none."], "caution": "The crystal's structure or ground state is in some doubt; see the notes after the results.", "values": {"mean_charges_e": {"Fe": 1.73, "O": -1.23, "F": -0.8}, "charges_of_unlike_sites_e": {"Fe1": 2.01, "Fe2": 1.59, "Fe3": 1.61, "Fe4": 2.01, "Fe5": 1.59, "Fe6": 1.61}, "mean_basin_volumes_Å3": {"Fe": 9.0, "O": 14.1, "F": 13.0}}, "structure": {"cell": {"a": 6.7, "b": 3.146, "c": 10.58, "beta": 108.28}, "sites": [["Fe", "1a", 0, 0, 0], ["Fe", "1a", 0.297, 0, 0.6512], ["Fe", "1a", 0.6326, 0, 0.325], ["Fe", "1b", 0.144, 0.5, 0.3502], ["Fe", "1b", 0.4535, 0.5, 0.9896], ["Fe", "1b", 0.8027, 0.5, 0.6648], ["O", "1a", 0.1974, 0, 0.4568], ["O", "1b", 0.1641, 0.5, -0.0009], ["F", "1a", 0.0648, 0, 0.2003], ["F", "1a", 0.4105, 0, 0.8528], ["F", "1a", 0.546, 0, 0.1289], ["F", "1a", 0.7337, 0, 0.5229], ["F", "1a", 0.8626, 0, 0.805], ["F", "1b", 0.0974, 0.5, 0.6682], ["F", "1b", 0.4204, 0.5, 0.3196], ["F", "1b", 0.5074, 0.5, 0.6588], ["F", "1b", 0.7792, 0.5, 0.0008], ["F", "1b", 0.8396, 0.5, 0.3235]], "relaxed_in": "r²SCAN+U (U = 2.5 eV on Fe)", "starting_structure": "a calculated one from the Alexandria database"}, "ground_state": {"method": "r²SCAN+U", "program": "our DFT code", "energy_above_hull_meV_per_atom": 27, "magnetic_order": "ferrimagnetic"}, "notes_on_the_results": {"notes": ["The remaining notes are on the crystal's structure and ground state.", "Another structure of this formula, one from the Materials Project in space group C2/m, lies 13 meV per atom below the crystal.", "Its opposed Fe moments are equal, as in an antiferromagnet, and it counts as ferrimagnetic only because no symmetry relates their sites.", "In rougher runs, whose k-points may differ, another magnetic order lies only 3.2 meV per Fe above the one that is given, and has a gap in r²SCAN+U that is about 0.4 eV wider."]}, "run_times": {"this_property": ["Our DFT code, r²SCAN+U single point with Bader charges (18 atoms, 240 k-points, spin-polarised): 96 s on 16 vCPUs (AMD EPYC)."]}}